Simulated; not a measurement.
{"formula": "C3H7NO4", "space_group": "Pna2_1", "property": "orbital make-up of the electronic states", "method": {"name": "r²SCAN+rVV10, with Löwdin's projections of the states", "program": "our DFT code", "known_error": "In our tests on 61 crystals, our DFT code and VASP agreed within 0.05 eV on a centre and 1 point on a share nine times in ten, but another choice of orbitals often changes a share by 10 to 60% of itself, and typically moves a centre by 0.1 eV, or by 0.3 for an early metal's d and 0.7 for a metal's p."}, "notes": ["Our DFT code projects the states on free atoms' orbitals, made orthogonal by Löwdin's method, and our own script averages over energy, so counts and shares are approximate.", "A shell's centre is the mean energy of the middle 80% of its filled states, over all its element's atoms, and its marks are the means around their 10% and 90% points. Its count includes its share of the bonds, so a formally empty shell has one too.", "Energies are from the valence-band top, and states are counted down to −12 eV. A shell may have gaps between its marks, so its centre is a mean and needn't be a level. Weight in a distant band can pull a mark far out, and the centre too.", "The shares of the highest filled and the lowest empty state are means over any states that are degenerate with them. Those within 0.3 eV can differ, since a flatter band nearby can outweigh that state.", "The rest of the states lies in shells that aren't named, such as most elements' outer s, or in no orbital, as between the atoms.", "The remaining notes are on the crystal's structure and ground state.", "In a crystal of molecules, the gap in r²SCAN+rVV10 was typically 35 to 45% narrower than by G₀W₀ in our tests."], "caution": "Some of these results are doubtful; see the notes after them.", "values": {"filled_shells": {"C 2p": {"electrons_per_atom": 2.8, "centre_eV": -4.85, "lower_mark_eV": -9.1, "upper_mark_eV": -1.3}, "H 1s": {"electrons_per_atom": 0.6, "centre_eV": -5.27, "lower_mark_eV": -10.8, "upper_mark_eV": -1.3}, "O 2p": {"electrons_per_atom": 4.6, "centre_eV": -3.1, "lower_mark_eV": -7.9, "upper_mark_eV": -0.3}, "N 2p": {"electrons_per_atom": 2.1, "centre_eV": -7.29, "lower_mark_eV": -10.2, "upper_mark_eV": -5.0}}, "shares_within_0.3_eV_of_the_valence_band_top_percent": {"O 2p": 78, "C 2p": 14, "H 1s": 6, "the rest": 2}, "shares_within_0.3_eV_of_the_conduction_band_bottom_percent": {"O 2p": 53, "N 2p": 39, "C 2p": 4, "H 1s": 1, "the rest": 3}, "shares_of_the_highest_filled_state_percent": {"O 2p": 78, "C 2p": 15, "H 1s": 5, "the rest": 2}, "shares_of_the_lowest_empty_state_percent": {"O 2p": 52, "N 2p": 39, "C 2p": 4, "H 1s": 1, "the rest": 4}}, "structure": {"cell": {"a": 10.227, "b": 6.191, "c": 8.189}, "sites": [["C", "4a", 0.0488, 0.1208, 0], ["C", "4a", 0.1857, 0.1407, 0.0694], ["C", "4a", 0.2386, 0.9263, 0.1319], ["H", "4a", 0.0176, 0.9488, 0.59], ["H", "4a", 0.0455, 0.3787, 0.8594], ["H", "4a", 0.0538, 0.0125, 0.895], ["H", "4a", 0.0783, 0.5089, 0.5965], ["H", "4a", 0.1797, 0.8702, 0.2348], ["H", "4a", 0.2299, 0.8086, 0.0329], ["H", "4a", 0.2468, 0.7111, 0.4812], ["O", "4a", -0.0028, 0.325, 0.955], ["O", "4a", 0.1051, 0.2624, 0.3202], ["O", "4a", 0.1305, 0.4454, 0.6854], ["O", "4a", 0.2407, 0.9492, 0.7076], ["N", "4a", 0.183, 0.2972, 0.21]], "relaxed_in": "r²SCAN+rVV10", "starting_structure": "a measured one from the Crystallography Open Database"}, "ground_state": {"method": "r²SCAN+rVV10", "program": "our DFT code", "energy_above_hull_meV_per_atom": 410, "magnetic_order": "none"}, "notes_on_the_results": {"notes": ["What a shell has below the lowest energy that is counted, as in the 2s bands of N, O and F, is left out, so its count can be short. That limit may run through a band here, so the marks and centres of H 1s and N 2p may depend on it.", "The remaining notes are on the crystal's structure and ground state.", "Its volume ends 7% smaller than in the measured structure from which it began. The calculation leaves out thermal and zero-point expansion."]}, "run_times": {"this_property": ["Our DFT code, r²SCAN+rVV10 single point with density of states (60 atoms, 36 k-points, 378-point k-mesh for the density of states): 91 s on 16 vCPUs (AMD EPYC)."]}}